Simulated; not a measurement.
{"material": "amorphous Lu₀.₆Ta₀.₄O₁.₁₆N₀.₅ on GaN", "family": "amorphous insulators on GaN and silicon carbide", "design": {"channel": "GaN", "host": "Lu", "guest": "Ta", "share": 0.4, "nitrogen": 0.3}, "what": "one periodic stack of amorphous Lu₀.₆Ta₀.₄O₁.₁₆N₀.₅ and GaN(0001), with two interfaces", "formula": "Ga120Lu24Ta16H18N142O52", "method": "Quenched from the melt with the learned potential PET-MAD, and partly relaxed in r²SCAN with the channel's inner planes held. The barriers use this stack's line-up, HSE06 edges for the channel, and dielectric-dependent PBE0 edges for the vibrating glass. The channel is two mirrored halves, whose backs are capped with hydrogen and face each other across a gap.", "check_against_measurements": {"summary": "Barriers for holes were compared with 18 photoemission values from three groups, mostly of simple oxides on GaN. A change of insulator within one group's values was 0.63 eV off, against 1.03 eV for predicting no change, but among the metal oxides alone it was hardly better than predicting no change. Barriers for electrons failed the same check (1.6 eV off, no better than no change), and oxynitrides, the interface's own dipole and the other properties are unchecked.", "properties": {"barrier for holes": {"bar": "missed, with an error in a change of 0.63 eV, where 0.5 was allowed and predicting no change gives 1.03", "least_change_taken_as_resolved": "0.65 eV"}}, "failed": {"barrier for electrons": "an error in a change of 1.63 eV, against a bar of 0.50 and 1.60 for predicting no change"}}, "known_limit": "Against 12 measured cases on GaN and SiC, ten of this method's conduction edges were within about 0.8 eV, as often high as low. MgO's was about 3 eV too low, and that of an oxide of Al and Ti 1.5 eV too high. So a change in the barrier for electrons between insulators was no better than predicting none.", "caveats": ["By our own rule, a cell is partly crystallised if its cations' strongest Bragg peak is over half a perfect crystal's. Glassy ones have 0.15 to 0.4 of it, and some lie between.", "The hybrid's gaps of these glasses can miss those of real films by about 2 eV either way. Silica's is 9.9 eV against a measured 8.9 (Afanas'ev and Stesmans, 2000), and MgO's barriers on GaN are 2.3 eV for holes and 0.1 for electrons, against a measured 1.2 and 2.8 (Supardan and colleagues, 2019)."], "quench_ps": 13.8, "partly_crystallised": false, "strongest_bragg_peak_of_the_cations": 0.247, "barriers_ev": {"electrons": 0.855, "holes": 0.1}, "r2scan_gap_at_one_k_point_ev": 1.469, "largest_force_left_ev_angstrom": 0.095, "structure_from_learned_potential": {"lattice_angstrom": [[9.567, 5.524, 0.0], [-9.567, 5.524, 0.0], [0.0, 0.0, 45.222]], "sites_fractional": [["Ga", 0.9871, 0.4971, 0.6216], ["Ga", 0.1654, 0.8284, 0.6203], ["Ga", 0.9958, 0.996, 0.6128], ["Ga", 0.1602, 0.3345, 0.6178], ["Ga", 0.3198, 0.6571, 0.6196], ["Ga", 0.3087, 0.149, 0.6261], ["Ga", 0.4915, 0.4973, 0.6187], ["Ga", 0.6574, 0.8306, 0.6123], ["Ga", 0.4935, 0.0027, 0.6209], ["Ga", 0.6599, 0.3319, 0.6201], ["Ga", 0.8274, 0.674, 0.6256], ["Ga", 0.8317, 0.1662, 0.6229], ["N", 0.1562, 0.6595, 0.6054], ["N", 0.325, 0.9991, 0.6061], ["N", 0.1585, 0.1658, 0.6053], ["N", 0.3273, 0.4978, 0.6046], ["N", 0.4891, 0.8285, 0.6062], ["N", 0.4861, 0.3236, 0.6083], ["N", 0.6621, 0.6656, 0.6057], ["N", 0.8276, 0.9976, 0.606], ["N", 0.6671, 0.1676, 0.6066], ["N", 0.8241, 0.5053, 0.6076], ["N", 0.9961, 0.8294, 0.6065], ["N", 0.9907, 0.3315, 0.6058], ["Ga", 0.1647, 0.6653, 0.5628], ["Ga", 0.3321, 0.0009, 0.5635], ["Ga", 0.1689, 0.1684, 0.5621], ["Ga", 0.3329, 0.5002, 0.5621], ["Ga", 0.4962, 0.8329, 0.5622], ["Ga", 0.4974, 0.3304, 0.5642], ["Ga", 0.6672, 0.6646, 0.5623], ["Ga", 0.8332, 0.002, 0.5613], ["Ga", 0.6672, 0.1673, 0.5635], ["Ga", 0.8324, 0.5008, 0.5641], ["Ga", 0.9996, 0.8302, 0.5627], ["Ga", 0.9982, 0.3336, 0.5631], ["N", 0.0, 0.5, 0.5489], ["N", 0.1667, 0.8333, 0.5489], ["N", 0.0, 0.0, 0.5489], ["N", 0.1667, 0.3333, 0.5489], ["N", 0.3333, 0.6667, 0.5489], ["N", 0.3333, 0.1667, 0.5489], ["N", 0.5, 0.5, 0.5489], ["N", 0.6667, 0.8333, 0.5489], ["N", 0.5, 0.0, 0.5489], ["N", 0.6667, 0.3333, 0.5489], ["N", 0.8333, 0.6667, 0.5489], ["N", 0.8333, 0.1667, 0.5489], ["Ga", 0.0, 0.5, 0.5056], ["Ga", 0.1667, 0.8333, 0.5056], ["Ga", 0.0, 0.0, 0.5056], ["Ga", 0.1667, 0.3333, 0.5056], ["Ga", 0.3333, 0.6667, 0.5056], ["Ga", 0.3333, 0.1667, 0.5056], ["Ga", 0.5, 0.5, 0.5056], ["Ga", 0.6667, 0.8333, 0.5056], ["Ga", 0.5, 0.0, 0.5056], ["Ga", 0.6667, 0.3333, 0.5056], ["Ga", 0.8333, 0.6667, 0.5056], ["Ga", 0.8333, 0.1667, 0.5056], ["N", 0.1667, 0.6667, 0.4914], ["N", 0.3333, 1.0, 0.4914], ["N", 0.1667, 0.1667, 0.4914], ["N", 0.3333, 0.5, 0.4914], ["N", 0.5, 0.8333, 0.4914], ["N", 0.5, 0.3333, 0.4914], ["N", 0.6667, 0.6667, 0.4914], ["N", 0.8333, 1.0, 0.4914], ["N", 0.6667, 0.1667, 0.4914], ["N", 0.8333, 0.5, 0.4914], ["N", 0.0, 0.8333, 0.4914], ["N", 1.0, 0.3333, 0.4914], ["Ga", 0.1667, 0.6667, 0.4481], ["Ga", 0.3333, 1.0, 0.4481], ["Ga", 0.1667, 0.1667, 0.4481], ["Ga", 0.3333, 0.5, 0.4481], ["Ga", 0.5, 0.8333, 0.4481], ["Ga", 0.5, 0.3333, 0.4481], ["Ga", 0.6667, 0.6667, 0.4481], ["Ga", 0.8333, 1.0, 0.4481], ["Ga", 0.6667, 0.1667, 0.4481], ["Ga", 0.8333, 0.5, 0.4481], ["Ga", 0.0, 0.8333, 0.4481], ["Ga", 1.0, 0.3333, 0.4481], ["N", 0.0, 0.5, 0.434], ["N", 0.1667, 0.8333, 0.434], ["N", 0.0, 0.0, 0.434], ["N", 0.1667, 0.3333, 0.434], ["N", 0.3333, 0.6667, 0.434], ["N", 0.3333, 0.1667, 0.434], ["N", 0.5, 0.5, 0.434], ["N", 0.6667, 0.8333, 0.434], ["N", 0.5, 0.0, 0.434], ["N", 0.6667, 0.3333, 0.434], ["N", 0.8333, 0.6667, 0.434], ["N", 0.8333, 0.1667, 0.434], ["Ga", 0.0, 0.5, 0.3907], ["Ga", 0.1667, 0.8333, 0.3907], ["Ga", 0.0, 0.0, 0.3907], ["Ga", 0.1667, 0.3333, 0.3907], ["Ga", 0.3333, 0.6667, 0.3907], ["Ga", 0.3333, 0.1667, 0.3907], ["Ga", 0.5, 0.5, 0.3907], ["Ga", 0.6667, 0.8333, 0.3907], ["Ga", 0.5, 0.0, 0.3907], ["Ga", 0.6667, 0.3333, 0.3907], ["Ga", 0.8333, 0.6667, 0.3907], ["Ga", 0.8333, 0.1667, 0.3907], ["N", 0.1667, 0.6667, 0.3766], ["N", 0.3333, 1.0, 0.3766], ["N", 0.1667, 0.1667, 0.3766], ["N", 0.3333, 0.5, 0.3766], ["N", 0.5, 0.8333, 0.3766], ["N", 0.5, 0.3333, 0.3766], ["N", 0.6667, 0.6667, 0.3766], ["N", 0.8333, 1.0, 0.3766], ["N", 0.6667, 0.1667, 0.3766], ["N", 0.8333, 0.5, 0.3766], ["N", 0.0, 0.8333, 0.3766], ["N", 1.0, 0.3333, 0.3766], ["H", 0.3333, 1.0, 0.354], ["H", 0.1667, 0.1667, 0.354], ["H", 0.3333, 0.5, 0.354], ["H", 0.5, 0.8333, 0.354], ["H", 0.6667, 0.6667, 0.354], ["H", 0.6667, 0.1667, 0.354], ["H", 0.8333, 0.5, 0.354], ["H", 0.0, 0.8333, 0.354], ["H", 1.0, 0.3333, 0.354], ["Ga", 0.0024, 0.5104, 0.0017], ["Ga", 0.1771, 0.8464, 0.9984], ["Ga", 0.0026, 0.0029, 0.9991], ["Ga", 0.1659, 0.3434, 0.9983], ["Ga", 0.3353, 0.6724, 0.9991], ["Ga", 0.3314, 0.1789, 0.0009], ["Ga", 0.5039, 0.5089, 0.0011], ["Ga", 0.6689, 0.8356, 0.9999], ["Ga", 0.5064, 0.0015, 0.0022], ["Ga", 0.6561, 0.3293, 0.0], ["Ga", 0.8367, 0.6706, 0.0005], ["Ga", 0.8359, 0.1746, 0.0003], ["N", 0.1721, 0.678, 0.0141], ["N", 0.3417, 0.013, 0.0135], ["N", 0.163, 0.1745, 0.0134], ["N", 0.3334, 0.5051, 0.0137], ["N", 0.5021, 0.8338, 0.0149], ["N", 0.4986, 0.3403, 0.0151], ["N", 0.6713, 0.6729, 0.0148], ["N", 0.8351, 0.0049, 0.0131], ["N", 0.6688, 0.1696, 0.015], ["N", 0.8282, 0.4987, 0.0137], ["N", 0.0061, 0.8384, 0.0138], ["N", 0.0021, 0.3409, 0.0142], ["Ga", 0.1682, 0.6689, 0.0573], ["Ga", 0.3341, 0.0015, 0.0572], ["Ga", 0.1658, 0.1678, 0.0571], ["Ga", 0.333, 0.5004, 0.0571], ["Ga", 0.5001, 0.8326, 0.0578], ["Ga", 0.5001, 0.3341, 0.0579], ["Ga", 0.6675, 0.6675, 0.0577], ["Ga", 0.8336, 0.0005, 0.0569], ["Ga", 0.6674, 0.1673, 0.0579], ["Ga", 0.8322, 0.4995, 0.0572], ["Ga", 0.0013, 0.834, 0.057], ["Ga", 0.0007, 0.334, 0.0574], ["N", 0.0, 0.5, 0.0716], ["N", 0.1667, 0.8333, 0.0716], ["N", 0.0, 0.0, 0.0716], ["N", 0.1667, 0.3333, 0.0716], ["N", 0.3333, 0.6667, 0.0716], ["N", 0.3333, 0.1667, 0.0716], ["N", 0.5, 0.5, 0.0716], ["N", 0.6667, 0.8333, 0.0716], ["N", 0.5, 0.0, 0.0716], ["N", 0.6667, 0.3333, 0.0716], ["N", 0.8333, 0.6667, 0.0716], ["N", 0.8333, 0.1667, 0.0716], ["Ga", 0.0, 0.5, 0.1149], ["Ga", 0.1667, 0.8333, 0.1149], ["Ga", 0.0, 0.0, 0.1149], ["Ga", 0.1667, 0.3333, 0.1149], ["Ga", 0.3333, 0.6667, 0.1149], ["Ga", 0.3333, 0.1667, 0.1149], ["Ga", 0.5, 0.5, 0.1149], ["Ga", 0.6667, 0.8333, 0.1149], ["Ga", 0.5, 0.0, 0.1149], ["Ga", 0.6667, 0.3333, 0.1149], ["Ga", 0.8333, 0.6667, 0.1149], ["Ga", 0.8333, 0.1667, 0.1149], ["N", 0.1667, 0.6667, 0.129], ["N", 0.3333, 1.0, 0.129], ["N", 0.1667, 0.1667, 0.129], ["N", 0.3333, 0.5, 0.129], ["N", 0.5, 0.8333, 0.129], ["N", 0.5, 0.3333, 0.129], ["N", 0.6667, 0.6667, 0.129], ["N", 0.8333, 1.0, 0.129], ["N", 0.6667, 0.1667, 0.129], ["N", 0.8333, 0.5, 0.129], ["N", 0.0, 0.8333, 0.129], ["N", 1.0, 0.3333, 0.129], ["Ga", 0.1667, 0.6667, 0.1723], ["Ga", 0.3333, 1.0, 0.1723], ["Ga", 0.1667, 0.1667, 0.1723], ["Ga", 0.3333, 0.5, 0.1723], ["Ga", 0.5, 0.8333, 0.1723], ["Ga", 0.5, 0.3333, 0.1723], ["Ga", 0.6667, 0.6667, 0.1723], ["Ga", 0.8333, 1.0, 0.1723], ["Ga", 0.6667, 0.1667, 0.1723], ["Ga", 0.8333, 0.5, 0.1723], ["Ga", 0.0, 0.8333, 0.1723], ["Ga", 1.0, 0.3333, 0.1723], ["N", 0.0, 0.5, 0.1864], ["N", 0.1667, 0.8333, 0.1864], ["N", 0.0, 0.0, 0.1864], ["N", 0.1667, 0.3333, 0.1864], ["N", 0.3333, 0.6667, 0.1864], ["N", 0.3333, 0.1667, 0.1864], ["N", 0.5, 0.5, 0.1864], ["N", 0.6667, 0.8333, 0.1864], ["N", 0.5, 0.0, 0.1864], ["N", 0.6667, 0.3333, 0.1864], ["N", 0.8333, 0.6667, 0.1864], ["N", 0.8333, 0.1667, 0.1864], ["Ga", 0.0, 0.5, 0.2297], ["Ga", 0.1667, 0.8333, 0.2297], ["Ga", 0.0, 0.0, 0.2297], ["Ga", 0.1667, 0.3333, 0.2297], ["Ga", 0.3333, 0.6667, 0.2297], ["Ga", 0.3333, 0.1667, 0.2297], ["Ga", 0.5, 0.5, 0.2297], ["Ga", 0.6667, 0.8333, 0.2297], ["Ga", 0.5, 0.0, 0.2297], ["Ga", 0.6667, 0.3333, 0.2297], ["Ga", 0.8333, 0.6667, 0.2297], ["Ga", 0.8333, 0.1667, 0.2297], ["N", 0.1667, 0.6667, 0.2439], ["N", 0.3333, 1.0, 0.2439], ["N", 0.1667, 0.1667, 0.2439], ["N", 0.3333, 0.5, 0.2439], ["N", 0.5, 0.8333, 0.2439], ["N", 0.5, 0.3333, 0.2439], ["N", 0.6667, 0.6667, 0.2439], ["N", 0.8333, 1.0, 0.2439], ["N", 0.6667, 0.1667, 0.2439], ["N", 0.8333, 0.5, 0.2439], ["N", 0.0, 0.8333, 0.2439], ["N", 1.0, 0.3333, 0.2439], ["H", 0.3333, 1.0, 0.2664], ["H", 0.1667, 0.1667, 0.2664], ["H", 0.3333, 0.5, 0.2664], ["H", 0.5, 0.8333, 0.2664], ["H", 0.6667, 0.6667, 0.2664], ["H", 0.6667, 0.1667, 0.2664], ["H", 0.8333, 0.5, 0.2664], ["H", 0.0, 0.8333, 0.2664], ["H", 1.0, 0.3333, 0.2664], ["N", 0.0157, 0.5238, 0.96], ["Lu", 0.2605, 0.9438, 0.8628], ["Lu", 0.9685, 0.6967, 0.8169], ["O", 0.6195, 0.2845, 0.9601], ["Ta", 0.1241, 0.0967, 0.8135], ["O", 0.1211, 0.7255, 0.8522], ["Lu", 0.848, 0.0258, 0.9362], ["N", 0.0781, 0.0224, 0.719], ["O", 0.1738, 0.8132, 0.6601], ["O", 0.3562, 0.312, 0.7244], ["N", 0.1871, 0.2562, 0.7902], ["O", 0.9272, 0.6881, 0.7245], ["O", 0.5045, 0.9762, 0.9602], ["Lu", 0.0445, 0.1573, 0.6849], ["Ta", 0.604, 0.1348, 0.8779], ["O", 0.2077, 0.8975, 0.9583], ["N", 0.9701, 0.4788, 0.6637], ["N", 0.3381, 0.6798, 0.9558], ["Lu", 0.0195, 0.8321, 0.9343], ["N", 0.16, 0.6085, 0.7156], ["O", 0.7504, 0.1762, 0.8492], ["Ta", 0.281, 0.1067, 0.7255], ["N", 0.6554, 0.5777, 0.8467], ["Lu", 0.8156, 0.3525, 0.9404], ["N", 0.4983, 0.7038, 0.8998], ["N", 0.8295, 0.715, 0.6666], ["O", 0.4941, 0.5119, 0.6587], ["O", 0.9893, 0.999, 0.7838], ["O", 0.5732, 0.2867, 0.8557], ["Ta", 0.9586, 0.9655, 0.8758], ["O", 0.554, 0.3969, 0.7708], ["O", 0.8707, 0.5001, 0.85], ["Lu", 0.3516, 0.3718, 0.9353], ["O", 0.8893, 0.5125, 0.7907], ["O", 0.0749, 0.4012, 0.8396], ["O", 0.4877, 0.6836, 0.8403], ["O", 0.8432, 0.1862, 0.7873], ["Ta", 0.2687, 0.5714, 0.7432], ["O", 0.3992, 0.5334, 0.7725], ["Lu", 0.4044, 0.0806, 0.9428], ["O", 0.4164, 0.0751, 0.8959], ["N", 0.4965, 0.0056, 0.6607], ["Lu", 0.0519, 0.8414, 0.6911], ["O", 0.289, 0.0911, 0.8278], ["O", 0.7118, 0.3062, 0.8996], ["O", 0.0677, 0.3203, 0.7135], ["O", 0.1795, 0.383, 0.9557], ["O", 0.9747, 0.1358, 0.8973], ["O", 0.8224, 0.997, 0.7375], ["Lu", 0.8821, 0.8425, 0.7513], ["O", 0.8429, 0.1404, 0.6632], ["Ta", 0.1216, 0.4784, 0.6819], ["Ta", 0.3048, 0.9047, 0.7614], ["Lu", 0.8646, 0.3466, 0.8177], ["N", 0.6282, 0.9945, 0.904], ["Ta", 0.0807, 0.3185, 0.8771], ["O", 0.3246, 0.2018, 0.9596], ["O", 0.3657, 0.7533, 0.7579], ["N", 0.6589, 0.8299, 0.9567], ["O", 0.1287, 0.7818, 0.78], ["O", 0.8429, 0.6772, 0.9598], ["O", 0.8413, 0.1912, 0.959], ["O", 0.6557, 0.3318, 0.6622], ["Lu", 0.993, 0.1832, 0.7594], ["O", 0.1686, 0.6967, 0.9099], ["O", 0.1191, 0.4662, 0.7704], ["N", 0.4917, 0.9518, 0.8506], ["Lu", 0.4569, 0.3192, 0.6796], ["Lu", 0.3546, 0.8277, 0.6855], ["O", 0.6295, 0.842, 0.7926], ["Ta", 0.5027, 0.4908, 0.7436], ["Lu", 0.251, 0.4512, 0.8095], ["Lu", 0.609, 0.2409, 0.7545], ["O", 0.6285, 0.2323, 0.8017], ["O", 0.8073, 0.7302, 0.7952], ["Lu", 0.6042, 0.8722, 0.7452], ["O", 0.5118, 0.5202, 0.9604], ["N", 0.7577, 0.8991, 0.8491], ["Lu", 0.807, 0.515, 0.6898], ["O", 0.6116, 0.4915, 0.7084], ["N", 0.3289, 0.0899, 0.7656], ["Ta", 0.0129, 0.5903, 0.8836], ["N", 0.2443, 0.1373, 0.6668], ["O", 0.7958, 0.3739, 0.7269], ["N", 0.0139, 0.4223, 0.9011], ["N", 0.2617, 0.9088, 0.7211], ["Ta", 0.5828, 0.8618, 0.8711], ["O", 0.9955, 0.9923, 0.9581], ["O", 0.4947, 0.18, 0.7113], ["Ta", 0.508, 0.826, 0.9371], ["Lu", 0.6141, 0.681, 0.6882], ["Ta", 0.1588, 0.5409, 0.9371], ["Lu", 0.6423, 0.0424, 0.8088], ["Ta", 0.6963, 0.471, 0.8752], ["O", 0.6503, 0.6956, 0.7392], ["Lu", 0.9737, 0.5478, 0.7495], ["O", 0.2852, 0.6299, 0.6603], ["O", 0.3787, 0.4071, 0.8375], ["O", 0.5531, 0.8372, 0.6994], ["Ta", 0.6817, 0.7486, 0.8215], ["O", 0.0617, 0.1541, 0.8475], ["O", 0.119, 0.9643, 0.8932], ["Lu", 0.6831, 0.6565, 0.9318], ["O", 0.0118, 0.8964, 0.8397], ["O", 0.3922, 0.5552, 0.7158], ["N", 0.8643, 0.6026, 0.9017], ["N", 0.5458, 0.4672, 0.9006], ["Lu", 0.474, 0.291, 0.8157], ["N", 0.84, 0.8508, 0.9056], ["O", 0.5296, 0.0115, 0.7634], ["Lu", 0.6629, 0.1543, 0.6837], ["N", 0.2667, 0.4123, 0.8907], ["O", 0.1514, 0.3438, 0.6583], ["Ta", 0.46, 0.5339, 0.8719]]}, "structure_after_r2scan": {"lattice_angstrom": [[9.567, 5.524, 0.0], [-9.567, 5.524, 0.0], [0.0, 0.0, 45.222]], "sites_fractional": [["Ga", 0.993, 0.4967, 0.6217], ["Ga", 0.1711, 0.8287, 0.6209], ["Ga", 0.0006, 0.9956, 0.6143], ["Ga", 0.165, 0.3341, 0.6176], ["Ga", 0.3258, 0.6585, 0.6188], ["Ga", 0.3126, 0.1499, 0.6256], ["Ga", 0.4959, 0.4948, 0.6194], ["Ga", 0.6615, 0.8312, 0.613], ["Ga", 0.4987, 0.0038, 0.6218], ["Ga", 0.6654, 0.3312, 0.6206], ["Ga", 0.8332, 0.6738, 0.6261], ["Ga", 0.8386, 0.1658, 0.6233], ["N", 0.1612, 0.66, 0.6054], ["N", 0.33, 0.999, 0.6063], ["N", 0.1619, 0.1657, 0.6051], ["N", 0.333, 0.4978, 0.6047], ["N", 0.4936, 0.8297, 0.6061], ["N", 0.4915, 0.3225, 0.6081], ["N", 0.666, 0.6656, 0.6064], ["N", 0.8322, 0.9973, 0.6062], ["N", 0.6728, 0.1676, 0.6069], ["N", 0.8291, 0.5044, 0.6078], ["N", 0.0014, 0.8296, 0.6068], ["N", 0.996, 0.3316, 0.6058], ["Ga", 0.1651, 0.6655, 0.563], ["Ga", 0.3328, 0.0007, 0.5638], ["Ga", 0.1686, 0.168, 0.5622], ["Ga", 0.3337, 0.5001, 0.5623], ["Ga", 0.497, 0.8333, 0.5624], ["Ga", 0.4982, 0.33, 0.5643], ["Ga", 0.6674, 0.6646, 0.5628], ["Ga", 0.834, 0.0021, 0.5618], ["Ga", 0.6679, 0.1673, 0.5639], ["Ga", 0.8329, 0.5009, 0.5644], ["Ga", 0.0002, 0.8305, 0.5631], ["Ga", 0.9987, 0.3336, 0.5632], ["N", 0.0, 0.5, 0.5489], ["N", 0.1667, 0.8333, 0.5489], ["N", 0.0, 0.0, 0.5489], ["N", 0.1667, 0.3333, 0.5489], ["N", 0.3333, 0.6667, 0.5489], ["N", 0.3333, 0.1667, 0.5489], ["N", 0.5, 0.5, 0.5489], ["N", 0.6667, 0.8333, 0.5489], ["N", 0.5, 0.0, 0.5489], ["N", 0.6667, 0.3333, 0.5489], ["N", 0.8333, 0.6667, 0.5489], ["N", 0.8333, 0.1667, 0.5489], ["Ga", 0.0, 0.5, 0.5056], ["Ga", 0.1667, 0.8333, 0.5056], ["Ga", 0.0, 0.0, 0.5056], ["Ga", 0.1667, 0.3333, 0.5056], ["Ga", 0.3333, 0.6667, 0.5056], ["Ga", 0.3333, 0.1667, 0.5056], ["Ga", 0.5, 0.5, 0.5056], ["Ga", 0.6667, 0.8333, 0.5056], ["Ga", 0.5, 0.0, 0.5056], ["Ga", 0.6667, 0.3333, 0.5056], ["Ga", 0.8333, 0.6667, 0.5056], ["Ga", 0.8333, 0.1667, 0.5056], ["N", 0.1667, 0.6667, 0.4914], ["N", 0.3333, 1.0, 0.4914], ["N", 0.1667, 0.1667, 0.4914], ["N", 0.3333, 0.5, 0.4914], ["N", 0.5, 0.8333, 0.4914], ["N", 0.5, 0.3333, 0.4914], ["N", 0.6667, 0.6667, 0.4914], ["N", 0.8333, 1.0, 0.4914], ["N", 0.6667, 0.1667, 0.4914], ["N", 0.8333, 0.5, 0.4914], ["N", 0.0, 0.8333, 0.4914], ["N", 1.0, 0.3333, 0.4914], ["Ga", 0.1667, 0.6667, 0.4481], ["Ga", 0.3333, 1.0, 0.4481], ["Ga", 0.1667, 0.1667, 0.4481], ["Ga", 0.3333, 0.5, 0.4481], ["Ga", 0.5, 0.8333, 0.4481], ["Ga", 0.5, 0.3333, 0.4481], ["Ga", 0.6667, 0.6667, 0.4481], ["Ga", 0.8333, 1.0, 0.4481], ["Ga", 0.6667, 0.1667, 0.4481], ["Ga", 0.8333, 0.5, 0.4481], ["Ga", 0.0, 0.8333, 0.4481], ["Ga", 1.0, 0.3333, 0.4481], ["N", 0.0, 0.5, 0.434], ["N", 0.1667, 0.8333, 0.434], ["N", 0.0, 0.0, 0.434], ["N", 0.1667, 0.3333, 0.434], ["N", 0.3333, 0.6667, 0.434], ["N", 0.3333, 0.1667, 0.434], ["N", 0.5, 0.5, 0.434], ["N", 0.6667, 0.8333, 0.434], ["N", 0.5, 0.0, 0.434], ["N", 0.6667, 0.3333, 0.434], ["N", 0.8333, 0.6667, 0.434], ["N", 0.8333, 0.1667, 0.434], ["Ga", 0.0, 0.5, 0.3907], ["Ga", 0.1667, 0.8333, 0.3907], ["Ga", 0.0, 0.0, 0.3907], ["Ga", 0.1667, 0.3333, 0.3907], ["Ga", 0.3333, 0.6667, 0.3907], ["Ga", 0.3333, 0.1667, 0.3907], ["Ga", 0.5, 0.5, 0.3907], ["Ga", 0.6667, 0.8333, 0.3907], ["Ga", 0.5, 0.0, 0.3907], ["Ga", 0.6667, 0.3333, 0.3907], ["Ga", 0.8333, 0.6667, 0.3907], ["Ga", 0.8333, 0.1667, 0.3907], ["N", 0.1667, 0.6667, 0.3766], ["N", 0.3333, 1.0, 0.3766], ["N", 0.1667, 0.1667, 0.3766], ["N", 0.3333, 0.5, 0.3766], ["N", 0.5, 0.8333, 0.3766], ["N", 0.5, 0.3333, 0.3766], ["N", 0.6667, 0.6667, 0.3766], ["N", 0.8333, 1.0, 0.3766], ["N", 0.6667, 0.1667, 0.3766], ["N", 0.8333, 0.5, 0.3766], ["N", 0.0, 0.8333, 0.3766], ["N", 1.0, 0.3333, 0.3766], ["H", 0.3333, 1.0, 0.354], ["H", 0.1667, 0.1667, 0.354], ["H", 0.3333, 0.5, 0.354], ["H", 0.5, 0.8333, 0.354], ["H", 0.6667, 0.6667, 0.354], ["H", 0.6667, 0.1667, 0.354], ["H", 0.8333, 0.5, 0.354], ["H", 0.0, 0.8333, 0.354], ["H", 1.0, 0.3333, 0.354], ["Ga", 0.0027, 0.5062, 0.0022], ["Ga", 0.1771, 0.8434, 0.9988], ["Ga", 0.0019, 0.999, 0.9991], ["Ga", 0.1666, 0.3399, 0.9985], ["Ga", 0.3348, 0.6685, 0.9991], ["Ga", 0.332, 0.1745, 0.0008], ["Ga", 0.5036, 0.5048, 0.001], ["Ga", 0.6682, 0.8309, 0.9998], ["Ga", 0.5068, 0.9973, 0.0018], ["Ga", 0.6568, 0.3258, 0.0003], ["Ga", 0.8366, 0.6672, 0.0007], ["Ga", 0.8361, 0.1708, 0.0], ["N", 0.1721, 0.6749, 0.0143], ["N", 0.3428, 0.0098, 0.0138], ["N", 0.1637, 0.1709, 0.0134], ["N", 0.3339, 0.5021, 0.014], ["N", 0.5019, 0.83, 0.015], ["N", 0.4988, 0.3367, 0.0152], ["N", 0.6711, 0.669, 0.0149], ["N", 0.8345, 0.0011, 0.0132], ["N", 0.6691, 0.1657, 0.015], ["N", 0.8287, 0.4955, 0.0141], ["N", 0.0061, 0.8353, 0.0141], ["N", 0.0024, 0.3368, 0.0145], ["Ga", 0.1682, 0.6687, 0.0573], ["Ga", 0.3345, 0.0013, 0.0572], ["Ga", 0.1658, 0.1675, 0.0569], ["Ga", 0.333, 0.5002, 0.057], ["Ga", 0.5001, 0.8322, 0.0577], ["Ga", 0.5001, 0.3339, 0.0577], ["Ga", 0.6673, 0.6672, 0.0576], ["Ga", 0.8334, 0.0001, 0.0567], ["Ga", 0.6673, 0.1667, 0.0577], ["Ga", 0.8321, 0.4992, 0.0573], ["Ga", 0.0012, 0.8337, 0.057], ["Ga", 0.0007, 0.3333, 0.0574], ["N", 0.0, 0.5, 0.0716], ["N", 0.1667, 0.8333, 0.0716], ["N", 0.0, 0.0, 0.0716], ["N", 0.1667, 0.3333, 0.0716], ["N", 0.3333, 0.6667, 0.0716], ["N", 0.3333, 0.1667, 0.0716], ["N", 0.5, 0.5, 0.0716], ["N", 0.6667, 0.8333, 0.0716], ["N", 0.5, 0.0, 0.0716], ["N", 0.6667, 0.3333, 0.0716], ["N", 0.8333, 0.6667, 0.0716], ["N", 0.8333, 0.1667, 0.0716], ["Ga", 0.0, 0.5, 0.1149], ["Ga", 0.1667, 0.8333, 0.1149], ["Ga", 0.0, 0.0, 0.1149], ["Ga", 0.1667, 0.3333, 0.1149], ["Ga", 0.3333, 0.6667, 0.1149], ["Ga", 0.3333, 0.1667, 0.1149], ["Ga", 0.5, 0.5, 0.1149], ["Ga", 0.6667, 0.8333, 0.1149], ["Ga", 0.5, 0.0, 0.1149], ["Ga", 0.6667, 0.3333, 0.1149], ["Ga", 0.8333, 0.6667, 0.1149], ["Ga", 0.8333, 0.1667, 0.1149], ["N", 0.1667, 0.6667, 0.129], ["N", 0.3333, 1.0, 0.129], ["N", 0.1667, 0.1667, 0.129], ["N", 0.3333, 0.5, 0.129], ["N", 0.5, 0.8333, 0.129], ["N", 0.5, 0.3333, 0.129], ["N", 0.6667, 0.6667, 0.129], ["N", 0.8333, 1.0, 0.129], ["N", 0.6667, 0.1667, 0.129], ["N", 0.8333, 0.5, 0.129], ["N", 0.0, 0.8333, 0.129], ["N", 1.0, 0.3333, 0.129], ["Ga", 0.1667, 0.6667, 0.1723], ["Ga", 0.3333, 1.0, 0.1723], ["Ga", 0.1667, 0.1667, 0.1723], ["Ga", 0.3333, 0.5, 0.1723], ["Ga", 0.5, 0.8333, 0.1723], ["Ga", 0.5, 0.3333, 0.1723], ["Ga", 0.6667, 0.6667, 0.1723], ["Ga", 0.8333, 1.0, 0.1723], ["Ga", 0.6667, 0.1667, 0.1723], ["Ga", 0.8333, 0.5, 0.1723], ["Ga", 0.0, 0.8333, 0.1723], ["Ga", 1.0, 0.3333, 0.1723], ["N", 0.0, 0.5, 0.1864], ["N", 0.1667, 0.8333, 0.1864], ["N", 0.0, 0.0, 0.1864], ["N", 0.1667, 0.3333, 0.1864], ["N", 0.3333, 0.6667, 0.1864], ["N", 0.3333, 0.1667, 0.1864], ["N", 0.5, 0.5, 0.1864], ["N", 0.6667, 0.8333, 0.1864], ["N", 0.5, 0.0, 0.1864], ["N", 0.6667, 0.3333, 0.1864], ["N", 0.8333, 0.6667, 0.1864], ["N", 0.8333, 0.1667, 0.1864], ["Ga", 0.0, 0.5, 0.2297], ["Ga", 0.1667, 0.8333, 0.2297], ["Ga", 0.0, 0.0, 0.2297], ["Ga", 0.1667, 0.3333, 0.2297], ["Ga", 0.3333, 0.6667, 0.2297], ["Ga", 0.3333, 0.1667, 0.2297], ["Ga", 0.5, 0.5, 0.2297], ["Ga", 0.6667, 0.8333, 0.2297], ["Ga", 0.5, 0.0, 0.2297], ["Ga", 0.6667, 0.3333, 0.2297], ["Ga", 0.8333, 0.6667, 0.2297], ["Ga", 0.8333, 0.1667, 0.2297], ["N", 0.1667, 0.6667, 0.2439], ["N", 0.3333, 1.0, 0.2439], ["N", 0.1667, 0.1667, 0.2439], ["N", 0.3333, 0.5, 0.2439], ["N", 0.5, 0.8333, 0.2439], ["N", 0.5, 0.3333, 0.2439], ["N", 0.6667, 0.6667, 0.2439], ["N", 0.8333, 1.0, 0.2439], ["N", 0.6667, 0.1667, 0.2439], ["N", 0.8333, 0.5, 0.2439], ["N", 0.0, 0.8333, 0.2439], ["N", 1.0, 0.3333, 0.2439], ["H", 0.3333, 1.0, 0.2664], ["H", 0.1667, 0.1667, 0.2664], ["H", 0.3333, 0.5, 0.2664], ["H", 0.5, 0.8333, 0.2664], ["H", 0.6667, 0.6667, 0.2664], ["H", 0.6667, 0.1667, 0.2664], ["H", 0.8333, 0.5, 0.2664], ["H", 0.0, 0.8333, 0.2664], ["H", 1.0, 0.3333, 0.2664], ["N", 0.0158, 0.5122, 0.9609], ["Lu", 0.2569, 0.9228, 0.8637], ["Lu", 0.9705, 0.6777, 0.8168], ["O", 0.6219, 0.2773, 0.9607], ["Ta", 0.1232, 0.0776, 0.8145], ["O", 0.1186, 0.7063, 0.8526], ["Lu", 0.8439, 0.0149, 0.9354], ["N", 0.093, 0.0224, 0.7219], ["O", 0.1862, 0.8139, 0.6606], ["O", 0.3703, 0.3001, 0.726], ["N", 0.1946, 0.2394, 0.7917], ["O", 0.943, 0.6864, 0.7247], ["O", 0.5043, 0.9662, 0.9603], ["Lu", 0.068, 0.1614, 0.6859], ["Ta", 0.6017, 0.1171, 0.8763], ["O", 0.2087, 0.893, 0.959], ["N", 0.9824, 0.4808, 0.6637], ["N", 0.3358, 0.6723, 0.9563], ["Lu", 0.0204, 0.8235, 0.9344], ["N", 0.174, 0.6031, 0.7153], ["O", 0.7542, 0.1604, 0.8495], ["Ta", 0.2932, 0.0957, 0.7298], ["N", 0.6648, 0.5696, 0.8486], ["Lu", 0.816, 0.3471, 0.9395], ["N", 0.4957, 0.6853, 0.9001], ["N", 0.8405, 0.7128, 0.6674], ["O", 0.5033, 0.4988, 0.6593], ["O", 0.9884, 0.9832, 0.7849], ["O", 0.568, 0.2654, 0.8553], ["Ta", 0.9545, 0.9487, 0.8757], ["O", 0.5665, 0.3821, 0.7709], ["O", 0.8689, 0.4803, 0.8501], ["Lu", 0.3521, 0.3621, 0.9351], ["O", 0.8943, 0.4942, 0.7901], ["O", 0.0818, 0.3896, 0.8397], ["O", 0.4893, 0.6637, 0.8401], ["O", 0.8501, 0.1713, 0.7872], ["Ta", 0.2715, 0.5436, 0.7413], ["O", 0.4073, 0.5169, 0.7721], ["Lu", 0.4094, 0.0744, 0.9422], ["O", 0.4141, 0.0535, 0.8961], ["N", 0.5094, 0.0069, 0.6616], ["Lu", 0.0639, 0.8451, 0.691], ["O", 0.2852, 0.0697, 0.8296], ["O", 0.704, 0.2795, 0.9002], ["O", 0.106, 0.3307, 0.7151], ["O", 0.1832, 0.378, 0.9564], ["O", 0.9737, 0.1215, 0.8974], ["O", 0.8285, 0.9849, 0.7383], ["Lu", 0.8886, 0.8305, 0.7515], ["O", 0.8587, 0.1423, 0.6636], ["Ta", 0.1373, 0.4827, 0.6806], ["Ta", 0.3167, 0.8853, 0.7622], ["Lu", 0.8711, 0.3304, 0.8175], ["N", 0.6277, 0.9763, 0.9036], ["Ta", 0.0815, 0.3028, 0.8767], ["O", 0.3264, 0.1934, 0.9598], ["O", 0.3695, 0.7306, 0.7566], ["N", 0.6567, 0.8194, 0.957], ["O", 0.1375, 0.7596, 0.7805], ["O", 0.8428, 0.6703, 0.9604], ["O", 0.8404, 0.1827, 0.9589], ["O", 0.6669, 0.3283, 0.6624], ["Lu", 0.0038, 0.1691, 0.7599], ["O", 0.1598, 0.6867, 0.9107], ["O", 0.1278, 0.451, 0.7709], ["N", 0.4892, 0.9326, 0.8503], ["Lu", 0.4664, 0.3056, 0.6811], ["Lu", 0.3669, 0.8265, 0.686], ["O", 0.6327, 0.8245, 0.7926], ["Ta", 0.5178, 0.4806, 0.7441], ["Lu", 0.2621, 0.4393, 0.8093], ["Lu", 0.6365, 0.2375, 0.7552], ["O", 0.6346, 0.214, 0.8023], ["O", 0.8116, 0.7131, 0.7954], ["Lu", 0.6087, 0.8555, 0.7451], ["O", 0.5114, 0.5112, 0.9606], ["N", 0.7565, 0.8838, 0.8493], ["Lu", 0.8219, 0.5138, 0.6902], ["O", 0.6251, 0.4819, 0.7085], ["N", 0.3346, 0.0699, 0.7694], ["Ta", 0.0087, 0.5706, 0.8837], ["N", 0.2495, 0.1332, 0.6662], ["O", 0.8164, 0.371, 0.7267], ["N", 0.0172, 0.4087, 0.9016], ["N", 0.2741, 0.9026, 0.7226], ["Ta", 0.5787, 0.8422, 0.8707], ["O", 0.9906, 0.9823, 0.9587], ["O", 0.5118, 0.1731, 0.7142], ["Ta", 0.5078, 0.814, 0.9367], ["Lu", 0.6216, 0.6697, 0.6883], ["Ta", 0.1579, 0.5329, 0.9374], ["Lu", 0.6504, 0.0233, 0.8087], ["Ta", 0.6921, 0.4494, 0.8749], ["O", 0.6623, 0.6849, 0.7396], ["Lu", 0.9932, 0.5476, 0.75], ["O", 0.299, 0.6318, 0.6596], ["O", 0.3903, 0.3897, 0.837], ["O", 0.5596, 0.8238, 0.6992], ["Ta", 0.6857, 0.7321, 0.8217], ["O", 0.0595, 0.1374, 0.8477], ["O", 0.1168, 0.9501, 0.8937], ["Lu", 0.6826, 0.6415, 0.9308], ["O", 0.0081, 0.876, 0.8404], ["O", 0.4085, 0.5418, 0.7152], ["N", 0.8564, 0.571, 0.9035], ["N", 0.5431, 0.4466, 0.9009], ["Lu", 0.4677, 0.2585, 0.8135], ["N", 0.8407, 0.8373, 0.9064], ["O", 0.5379, 0.9955, 0.764], ["Lu", 0.678, 0.1546, 0.6843], ["N", 0.267, 0.3927, 0.89], ["O", 0.1625, 0.3437, 0.6581], ["Ta", 0.4588, 0.5132, 0.8716]]}, "definitions": "The barrier for holes is the channel's valence edge less the insulator's, and that for electrons is the insulator's conduction edge less the channel's. By our own rule, the glass's valence edge passes over one filled level for every 20 anions, which in oxides usually puts it 0.2 to 0.7 eV under the highest, and with nitrogen can put it further. Its conduction edge passes over up to as many empty levels that are spread over fewer than ten atoms.", "run_times": ["r²SCAN and HSE06 on the channel's crystal (4 atoms): 11 s on 16 vCPUs (Intel Xeon).", "melt, quench and vibrations of the glass with PET-MAD, 6 runs (106 atoms): 2,332 to 2,651 s each on 4 vCPUs (AMD EPYC).", "r²SCAN relaxation of the glass in the DFT code, 6 runs (106 atoms): 667 to 1,831 s each on 16 vCPUs (AMD EPYC, Intel Xeon).", "levels of the glass in the DFT code, once with HSE06 and twice with dielectric-dependent PBE0, 6 runs (106 atoms): 679 to 991 s each on 16 vCPUs (Intel Xeon).", "melt and quench of the insulator on the channel with PET-MAD, 10 runs (282 atoms): 724 to 1,543 s each on 16 vCPUs (AMD EPYC, Intel Xeon).", "r²SCAN relaxation of the stack in the DFT code, 10 runs (372 atoms): 419 to 1,287 s each on 16 vCPUs (Intel Xeon)."]}